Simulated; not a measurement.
{"formula": "Ti5MoBi2", "space_group": "I4/mmm", "property": "plasma frequency and Fermi velocity", "method": {"name": "r²SCAN", "program": "The DFT code and BoltzTraP2 26.3.1", "known_error": "In our tests on 28 metals, its plasma frequencies missed the measured ones by 13% in the median and were mostly too high, most of all in the magnets Fe and FeSn, at 1.7 and 2.6 times the measured."}, "notes": ["BoltzTraP2 interpolated the bands from 338 irreducible k-points. The sums over the Fermi surface are at 300 K, without spin–orbit coupling. The plasma frequency is Drude's, unscreened. All electrons are taken to have one mean free path λ, which isn't calculated. Correlations that make electrons heavier are left out."], "structure": {"cell": {"a": 4.946, "c": 12.002}, "sites": [["Ti", "2a", 0, 0, 0], ["Ti", "8g", 0, 0.5, 0.1158], ["Mo", "2b", 0, 0, 0.5], ["Bi", "4e", 0, 0, 0.2493]], "relaxed_in": "r²SCAN", "starting_structure": "a calculated one from the Alexandria database"}, "values": {"plasma_frequency_eV": 3.22, "rms_fermi_velocity_1e5_m_per_s": 2.84, "resistivity_times_mean_free_path_1e-16_ohm_m2": 14.2, "lowest_plasma_frequency_eV": 2.89, "highest_plasma_frequency_eV": 3.81, "resistivity_times_mean_free_path_along_best_axis_1e-16_ohm_m2": 10.3, "resistivity_times_mean_free_path_along_worst_axis_1e-16_ohm_m2": 17.6}, "ground_state": {"method": "r²SCAN", "program": "dft", "energy_above_hull_meV_per_atom": 88, "magnetic_order": "none"}, "notes_on_the_results": {"notes": ["The plasma frequency is 2.89 eV in the ab plane and 3.81 along c, with a root mean square of 3.22. On their own k-mesh, these sums have 0.90 states per eV and atom at the Fermi level.", "The resistivity times λ is 17.6 × 10⁻¹⁶ Ω m² in the ab plane and 10.3 along c, with a harmonic mean of 14.2."]}, "run_times": {"this_property": ["r²SCAN single point with band energies, 2 runs (8 atoms, 288 k-points): 12 s (bands at 60 k-points) and 21 s (bands at 153 k-points) on 4 vCPUs.", "r²SCAN single point with band energies, 3 runs (8 atoms, 288 k-points): from 9 s to 9 s (both of those: bands at 320 k-points) on 16 vCPUs (AMD EPYC), summing to 27 s.", "BoltzTraP2, band interpolation and Boltzmann transport, 3 runs (8 atoms): from 4 s (5 bands, 60 irreducible k-points) to 5 s (6 bands, 338 irreducible k-points) on 4 vCPUs (AMD EPYC), summing to 13 s.", "Together these used 10 vCPU-minutes."]}}